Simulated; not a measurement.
{"formula": "Zr2Ti5Co2Zn", "space_group": "P4/mbm", "property": "orbital make-up of the electronic states", "method": {"name": "r²SCAN, with Löwdin's projections of the states", "program": "our DFT code", "known_error": "In our tests on 61 crystals, our DFT code and VASP agreed within 0.05 eV on a centre and 1 point on a share nine times in ten, but another choice of orbitals often changes a share by 10 to 60% of itself, and typically moves a centre by 0.1 eV, or by 0.3 for an early metal's d and 0.7 for a metal's p."}, "notes": ["Our DFT code projects the states on free atoms' orbitals, made orthogonal by Löwdin's method, and our own script averages over energy, so counts and shares are approximate.", "A shell's centre is the mean energy of the middle 80% of its filled states, over all its element's atoms, and its marks are the means around their 10% and 90% points. Its count includes its share of the bonds, so a formally empty shell has one too.", "In our tests against measurement (in arXiv:1505.05245 and arXiv:2007.11150), r²SCAN put the d states of Zn and Cd 1.6 to 3.2 eV too high.", "Energies are from the Fermi level, and states are counted down to −12 eV, or −17 for Zr 4d, Ti 3d and Zn 3d. A shell may have gaps between its marks, so its centre is a mean and needn't be a level. Weight in a distant band can pull a mark far out, and the centre too.", "Densities of states are of both spins, and are converged to about 5%, except beside narrow peaks and in dips. Those at the Fermi level are averaged over about 0.1 eV, so beside a steep edge they take in its tail.", "The rest of the states lies in shells that aren't named, such as most elements' outer s, or in no orbital, as between the atoms. Most metals' empty p shells aren't projected on, so their neighbours' counts and shares take in part of that weight.", "The remaining notes are on the crystal's structure and ground state.", "r²SCAN puts the magnetic metals Cr, Fe and Co too low in energy beside many of their compounds, so one that has been made can seem unstable, most of all where that element is among its competing phases."], "caution": "The crystal's structure or ground state is in some doubt; see the notes after the results.", "values": {"filled_shells": {"Zr 4d": {"electrons_per_atom": 3.2, "centre_eV": -1.48, "lower_mark_eV": -3.2, "upper_mark_eV": -0.3}, "Ti 3d": {"electrons_per_atom": 2.9, "centre_eV": -1.54, "lower_mark_eV": -3.3, "upper_mark_eV": -0.2}, "Co 3d": {"electrons_per_atom": 7.9, "centre_eV": -2.28, "lower_mark_eV": -3.1, "upper_mark_eV": -1.1}, "Zn 3d": {"electrons_per_atom": 9.9, "centre_eV": -7.21, "lower_mark_eV": -7.4, "upper_mark_eV": -7.1}}, "states_at_the_fermi_level_per_eV_per_atom": 1.06, "mean_states_per_eV_per_atom_in_ranges_from_the_fermi_level": {"−1.5 to 0 eV": 1.05, "−0.3 to 0 eV": 1.16, "0 to 0.3 eV": 0.75, "0 to 1.5 eV": 1.17}, "shares_at_the_fermi_level_percent": {"Ti 3d": 53, "Zr 4d": 21, "Co 3d": 7, "the rest": 19}, "states_at_the_fermi_level_per_eV_per_atom_of_its_element": {"Zr 4d": 1.09, "Ti 3d": 1.12, "Co 3d": 0.38, "Zn 3d": 0.02}}, "structure": {"cell": {"a": 10.412, "c": 3.071}, "sites": [["Zr", "4g", 0.1762, 0.6762, 0], ["Ti", "2c", 0, 0.5, 0.5], ["Ti", "8j", 0.0608, 0.2068, 0.5], ["Co", "4g", 0.372, 0.872, 0], ["Zn", "2a", 0, 0, 0]], "relaxed_in": "r²SCAN", "starting_structure": "a calculated one from the Alexandria database"}, "ground_state": {"method": "r²SCAN", "program": "our DFT code", "energy_above_hull_meV_per_atom": 50, "magnetic_order": "ferrimagnetic", "kind_of_order_is_decided_in_this_method": false}, "notes_on_the_results": {"notes": ["Within 1.5 eV of the Fermi level the density of states, per eV and atom and averaged over about 0.1 eV, is highest (1.86) at +1.45 eV. Within 1.5 eV of the Fermi level it is lowest (0.61) at +0.20 eV.", "The remaining notes are on the crystal's structure and ground state.", "The magnetic order is undecided, since the lowest states are too close to rank with confidence. DFT often gives a metal weak moments that the real one lacks, so this one's may not be real."]}, "run_times": {"this_property": ["Our DFT code, r²SCAN single point with density of states, 4 runs (20 atoms, 1,029-point k-mesh for the density of states, spin-polarised): from 3.2 min (425 k-points) to 4.2 min (192 k-points) on 16 vCPUs (AMD EPYC), summing to 15 min."]}}